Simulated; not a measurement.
{"formula": "Sc2Rh5CuSi2", "space_group": "P4/mbm", "property": "optical response and colour of a metal", "method": {"name": "r²SCAN", "program": "dft", "known_error": "In our tests on 21 metals, its reflectance near 633 nm missed the measured one by 4 percentage points in the median, but by 19 to 28 in copper, TiN and AuAl₂, and in an earlier test by 38 in VN."}, "notes": ["The spectrum is that of independent particles, without local fields or spin–orbit coupling. The free electrons' damping isn't calculated, but taken as 0.1 eV. The transitions between bands are smeared by 0.1 eV, and their lifetimes, which would smooth peaks and dips, are left out.", "A reflectance is a flat surface's at normal incidence, and the colour is that of its mirror reflection in daylight. They and ε are means over polarisations. The film is free-standing and has that mean ε, and the sunlight is AM1.5G. The sphere is far smaller than the wavelength, and a value for a range is a mean over photon energy.", "The lowest plasmon is taken as the first energy at which ε₁ rises through zero with an ε₂ under 2, or under 5 if that zero is sharp. The strongest peak of energy loss can lie far higher. Over 8 eV ε₁ often grazes zero, so the plasmon can be many eV wide, and another zero could have counted. Its energy hasn't been tested against measurement."], "structure": {"cell": {"a": 9.386, "c": 3.339}, "sites": [["Sc", "4g", 0.1714, 0.6714, 0], ["Rh", "2c", 0, 0.5, 0.5], ["Rh", "8j", 0.0693, 0.2056, 0.5], ["Cu", "2a", 0, 0, 0], ["Si", "4g", 0.3705, 0.8705, 0]], "relaxed_in": "r²SCAN", "starting_structure": "a calculated one from the Alexandria database"}, "values": {"unscreened_plasma_energy_of_free_electrons_eV": 3.1, "least_unscreened_plasma_energy_over_polarisations_eV": 2.4, "polarisation_of_plasmon_and_onset": "along c", "lowest_plasmon_eV": 19.07, "interband_onset_eV": null, "reflectance_percent": {"450 nm": 47, "550 nm": 57, "633 nm": 61, "650 nm": 61}, "permittivity_at_633_nm": {"ε1": -3.6, "ε2": 24}, "interband_ε2": {"0.5 eV": 60, "0.75 eV": 39, "1 eV": 29, "1.25 eV": 31, "1.5 eV": 33, "2 eV": 24, "3 eV": 13, "5 eV": 9.0}, "plasmonic_quality_−ε1/ε2_at_633_nm": 0.15, "colour_CIELAB": {"L*": 80, "a*": 1, "b*": 9, "C*": 9}, "sunlight_absorbed_by_an_opaque_piece_percent": 43, "daylight_through_a_10_nm_film_percent": 23, "width_of_hyperbolic_range_eV": 0.0, "absorption_of_a_small_sphere_in_water_um2_per_um3": {"400 to 700 nm": 16, "700 to 1350 nm": 4.0}, "mean_interband_ε2_from_800_to_2500_nm": 36}, "ground_state": {"method": "r²SCAN", "program": "dft", "energy_above_hull_meV_per_atom": 48, "magnetic_order": "none"}, "notes_on_the_results": {"notes": ["The free electrons' plasma energy is 3.10 eV (2.4 across c and 4.2 along c). The plasmon is given for light polarised along c, where the crystal conducts best. That polarisation's ε₁ first rises through zero at 1.12 eV, but with an ε₂ of 33 that is too damped to count as a plasmon. The lowest zero that is sharp, or has little loss, is the plasmon at 19.07 eV.", "For light polarised along c, the ε₂ of the transitions between bands is already over 1 at 0.3 eV, the lowest energy that is looked at, so no onset is given. A clear window, in which it stays under 1 just above the plasmon, is looked for only where the plasmon lies under 5 eV.", "At 633 nm, by axis, ε is 1.5 + 26i across c and −14 + 21i along c. Depending on the polarisation, it reflects 57% across c and 69% along c, a contrast of 12 points.", "The absorption of a small sphere of it in water has no strong, clear peak between 0.5 and 5 eV, but rises to 57 μm² per μm³ by 5 eV. The sphere's plasmon needs ε₁ near −3.5 and a small ε₂.", "From 2.71 eV to 3.22 eV, ε₁ is negative for one polarisation and positive for another, and that is the widest of several such stretches. But to count as hyperbolic it has to be larger in size than ε₂ in both, and no such range is 0.05 eV wide. Within that stretch it comes nearest at 3.04 eV, where ε is 1.6 + 14i across c and −1.6 + 12i along c."]}, "run_times": {"this_property": ["r²SCAN single point with independent-particle optics (20 atoms, 224 k-points, 112-point k-mesh for the optics, 297 bands, k·p interpolation between the k-points): 8.4 min on 4 vCPUs (Intel Xeon)."]}}